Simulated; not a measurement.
{"formula": "Sr2Ga2S5", "space_group": "Pbca", "property": "orbital make-up of the electronic states", "method": {"name": "r²SCAN, with Löwdin's projections of the states", "program": "our DFT code", "known_error": "In our tests on 61 crystals, our DFT code and VASP agreed within 0.05 eV on a centre and 1 point on a share nine times in ten, but another choice of orbitals often changes a share by 10 to 60% of itself, and typically moves a centre by 0.1 eV, or by 0.3 for an early metal's d and 0.7 for a metal's p."}, "notes": ["Our DFT code projects the states on free atoms' orbitals, made orthogonal by Löwdin's method, and our own script averages over energy, so counts and shares are approximate.", "A shell's centre is the mean energy of the middle 80% of its filled states, over all its element's atoms, and its marks are the means around their 10% and 90% points. Its count includes its share of the bonds, so a formally empty shell has one too.", "Energies are from the valence-band top, and states are counted down to −17 eV. A shell may have gaps between its marks, so its centre is a mean and needn't be a level. Weight in a distant band can pull a mark far out, and the centre too.", "The shares of the highest filled and the lowest empty state are means over any states that are degenerate with them. Those within 0.3 eV can differ, since a flatter band nearby can outweigh that state.", "The rest of the states lies in shells that aren't named, such as most elements' outer s, or in no orbital, as between the atoms. At the lowest empty state it is so large that the named shells are a poor description. Most metals' empty p shells aren't projected on, so their neighbours' counts and shares take in part of that weight.", "The empty d shell of Sr is projected on for the shares, and not for the counts.", "The d shell of Sr is wide enough to take in part of the neighbours' states, so its weight in the filled states can be too high.", "The remaining notes are on the crystal's structure and ground state.", "The gap in r²SCAN is typically 20 to 30% too narrow, by our tests."], "values": {"filled_shells": {"Ga 4s": {"electrons_per_atom": 1.0, "centre_eV": -7.41, "lower_mark_eV": -12.9, "upper_mark_eV": -4.3}, "Ga 4p": {"electrons_per_atom": 1.7, "centre_eV": null, "lower_mark_eV": null, "upper_mark_eV": -1.8}, "S 3p": {"electrons_per_atom": 5.0, "centre_eV": -1.86, "lower_mark_eV": -4.4, "upper_mark_eV": -0.6}}, "shares_within_0.3_eV_of_the_valence_band_top_percent": {"S 3p": 93, "Sr 4d": 3, "Ga 4p": 1, "the rest": 2}, "shares_within_0.3_eV_of_the_conduction_band_bottom_percent": {"Ga 4s": 31, "Sr 4d": 24, "S 3p": 19, "Ga 4p": 9, "the rest": 17}, "shares_of_the_highest_filled_state_percent": {"S 3p": 96, "Sr 4d": 2, "the rest": 2}, "shares_of_the_lowest_empty_state_percent": {"Ga 4s": 30, "S 3p": 18, "Sr 4d": 7, "Ga 4p": 3, "the rest": 42}}, "structure": {"cell": {"a": 11.202, "b": 12.569, "c": 12.065}, "sites": [["Sr", "8c", -0.0005, 0.1972, 0.0236], ["Sr", "8c", 0.2478, 0.191, 0.7455], ["Ga", "8c", 0.06, 0.5485, 0.2039], ["Ga", "8c", 0.2245, 0.0273, 0.4633], ["S", "8c", 0.0067, 0.7181, 0.2235], ["S", "8c", 0.0709, 0.5635, 0.8834], ["S", "8c", 0.0964, 0.0243, 0.8788], ["S", "8c", 0.2355, 0.2045, 0.4851], ["S", "8c", 0.2484, 0.0396, 0.1375]], "relaxed_in": "r²SCAN", "starting_structure": "a measured one from the Crystallography Open Database"}, "ground_state": {"method": "r²SCAN", "program": "our DFT code", "energy_above_hull_meV_per_atom": 7, "magnetic_order": "none"}, "notes_on_the_results": {"notes": ["Part of Ga 4p lies far down, among the s bands, which pull its lower mark down to −12.3 eV, and can pull its centre too, which comes out at −5.96 eV, so neither is given as a value."]}, "run_times": {"this_property": ["Our DFT code, r²SCAN single point with density of states, 2 runs (72 atoms, 3×3×3 k-mesh, 5×5×5 k-mesh for the density of states): 4.2 to 5.8 min each on 16 vCPUs (AMD EPYC).", "Of these, the runs added for the analysis of the shells (methods run: r²SCAN) used 93 vCPU-minutes.", "Of these, the runs added for the analysis of the band edges (methods run: r²SCAN) used 67 vCPU-minutes.", "A calculation may also rest on runs that weren't added for it."]}}